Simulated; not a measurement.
{"formula": "Rh3CuZn2", "space_group": "Cmmm", "property": "electric field gradients and quadrupole couplings", "method": {"name": "r²SCAN", "program": "dft", "known_error": "In our tests on 74 crystals, none a known magnet or with a U, 83 quadrupole couplings lay typically 10% from the measured ones, but small ones can be far off, and in four salts with nearly degenerate d orbitals Fe's Mössbauer splittings were mostly 1.6 to 3 times too large."}, "notes": ["The gradients are for atoms at rest. Vzz is the tensor's principal value of largest size. A coupling is the size of eQVzz/h, for the isotope's tabulated quadrupole moment Q (Stone, IAEA, INDC(NDS)-0833, 2021). A site's number counts its element's sites in the structure's order.", "The gradients are those of the magnetic state, whose order, uneven filling of the orbitals or slight distortion can give a site a gradient or an asymmetry that the structure's symmetry forbids. Where it makes a site's atoms differ, the largest is given. An NQR line leaves out the hyperfine field of that order, which would split it."], "caution": "Some of these results are doubtful; see the notes after them.", "values": {"sites": {"Rh1": {"Vzz_1e21_V_per_m2": -1.24, "asymmetry": 0.95}, "Rh2": {"Vzz_1e21_V_per_m2": -1.5, "asymmetry": 0.39}, "Cu": {"Vzz_1e21_V_per_m2": -0.54, "asymmetry": 0.63, "Vzz_axis": "along c", "isotope": "63Cu", "quadrupole_coupling_size_MHz": 2.86, "highest_NQR_line_MHz": 1.52}, "Zn1": {"Vzz_1e21_V_per_m2": 0.18, "asymmetry": 0.45, "isotope": "67Zn", "quadrupole_coupling_size_MHz": 0.53, "highest_NQR_line_MHz": 0.154}, "Zn2": {"Vzz_1e21_V_per_m2": 0.36, "asymmetry": 0.23, "isotope": "67Zn", "quadrupole_coupling_size_MHz": 1.07, "highest_NQR_line_MHz": 0.318}, "Zn3": {"Vzz_1e21_V_per_m2": 0.3, "asymmetry": 0.98, "isotope": "67Zn", "quadrupole_coupling_size_MHz": 0.883, "highest_NQR_line_MHz": 0.234}}}, "structure": {"cell": {"a": 4.209, "b": 12.631, "c": 5.925}, "sites": [["Rh", "4k", 0, 0, 0.2495], ["Rh", "8n", 0, 0.3325, 0.2472], ["Cu", "4i", 0, 0.1666, 0], ["Zn", "2b", 0.5, 0, 0], ["Zn", "2c", 0.5, 0, 0.5], ["Zn", "4j", 0, 0.1666, 0.5]], "relaxed_in": "r²SCAN", "starting_structure": "a calculated one from the Alexandria database"}, "ground_state": {"method": "r²SCAN", "program": "dft", "energy_above_hull_meV_per_atom": 62, "magnetic_order": "ferromagnetic", "kind_of_order_is_decided_in_this_method": false}, "notes_on_the_results": {"notes": ["At Cu, a coarser mesh of k-points changes the gradient by 21%.", "By Löwdin's projections, Cu's d orbitals hold 9.66 electrons, and dxy + dx²−y² − (dxz + dyz)/2 − dz² is −0.01, with z along the axis of Vzz. These counts move charge from anions to cations, so they compare only between sites with like neighbours, and to about 0.03 electron. A positive imbalance makes Vzz more positive, but uneven p orbitals, which aren't counted, often outweigh it.", "At Rh1, Rh2, Zn1, Zn2 and Zn3, a coarser mesh of k-points may change the gradient by up to a quarter, or by 0.04 × 10²¹ V/m² where it is small.", "Where the asymmetry is near 1, Vzz's sign and axis say little.", "The remaining notes are on the crystal's structure and ground state.", "The magnetic order is undecided, since the lowest states are too close to rank with confidence. DFT often gives a metal weak moments that the real one lacks, so this one's may not be real."]}, "run_times": {"this_property": ["r²SCAN single point with electric field gradients, 2 runs (12 atoms, spin-polarised): 87 s (540 k-points) and 2.9 min (1,200 k-points) on 16 vCPUs (Intel Xeon).", "r²SCAN single point (12 atoms, 540 k-points, spin-polarised): 1.9 min on 16 vCPUs (Intel Xeon).", "Together these used 1.7 vCPU-hours."]}}